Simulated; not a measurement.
{"fragment": "CH3CH(CH3)NC(CH3)NC(CH2)CH3", "formula": "C8H15N2", "face": "CoSi(100)", "about": "Part of a network of reactions for the thermal atomic layer deposition of CoSi on itself. The slab was cut from the crystal at rev-vdW-DF2's lattice (a = 4.419 Å), and is 7.5 Å thick, with its lowest 50% of atoms held and Co and Si outermost. In rev-vdW-DF2 it had the lowest surface energy, by only 1 to 3%, of 29 endings of 6 low-index faces that aren't polar, each in its smallest cell, at chemical potentials midway between those of the film's equilibria with its two neighbouring solids. In rev-vdW-DF2's tests of this slab with Cl, CO and an adatom, a finer k-mesh than the energies' moved an energy of adsorption by up to 0.008 eV (0.5%), a wider cell (where the site was the same) by 0.005 eV (0.3%), and more held layers by 0.01 eV (0.7%), where the percentages are of those energies' mean size. The clean slab has no moment in rev-vdW-DF2, but r²SCAN+rVV10 has a magnetic state that is 20 meV an atom lower, which isn't used.", "method": "Plane-wave PAW DFT. rev-vdW-DF2 made the structures and vibrations, from starts that learned potentials proposed, and r²SCAN+rVV10, optB88-vdW and RPBE are single points on those structures. optB88-vdW is close kin to rev-vdW-DF2, so their agreement shows little, and RPBE has no dispersion, so it binds large fragments too weakly. A star marks what is adsorbed. Each fragment is alone in its cell on a clean face, where a film that grows is crowded and rough. Energies are electronic, with no zero-point energy unless they say so. The slab is Co64Si64, with its lowest 64 atoms held, in a cell of 1.56 nm² by 25 Å, with a dipole correction. Its k-mesh is 2×2 shifted for structures and 2×2 shifted for energies, which are extrapolated from a Gaussian smearing of 0.2 eV. Each energy had a search for lower electronic states. rev-vdW-DF2's also tested for a magnet, and the other methods have spin only where it found one. Free molecules and solids were relaxed in rev-vdW-DF2 too, in cells and meshes of their own, and each method has one cutoff for them and the slab. Atoms count as bonded within 1.22 times the sum of their covalent radii plus 0.1 Å, and hollows of different stacking aren't told apart. Wavenumbers are with the slab held still, so by the reduced mass the stretch of a bond to one of its atoms is too low, by up to about half where that atom is much the lighter.", "search": "The learned potential PET-MAD relaxed 112 starts, which were made by docking it at random sites. It then tried 96 changes to the lowest. Another learned potential relaxed 144 more starts. DFT relaxed 3 of the proposed structures.", "known_errors": ["Against 9 binding energies of H, O and small molecules on Ru, Rh and Ir, derived from measurements, the mean absolute error was 0.33 eV (29% of the mean size) in rev-vdW-DF2, 0.49 (43%) in r²SCAN+rVV10, 0.33 (29%) in optB88-vdW and 0.29 (25%) in RPBE. In rev-vdW-DF2, all of them were too strong. RPBE's error is mostly that of NH₃ and two alkanes, which it binds too weakly or not at all. In rev-vdW-DF2, 7 differences between them of over 0.2 eV (0.61 on average) were 25% off, and 100% had the right sign. So rev-vdW-DF2 missed our pass mark (0.2 eV and 25%, with differences under 50% off and 85% right in sign). Trends between faces are barely tested. No measured case had a halogen, a precursor or a large ligand, or was on Mo or a compound.", "A random 75 early fragments were searched again, about three times as hard and from another seed. In rev-vdW-DF2 that found a state over 0.1 eV lower (3% of a mean formation energy) in 6 of them, by at most 0.8 eV. The larger ones among them had had about 50 to 65 starts on PET-MAD, where later ones have 112."], "first_starts_that_became_something_else_on_PET-MAD": {"cyclo[C(CH3)CH2N(CH(CH3)2)C(CH3)N]*": 1, "CH3CH(CH3)NCCH3* + CH3C(CH2)N*": 1}, "formation_energy_eV": {"reaction": "8 CH4(g) + 2 NH3(g) → CH3CH(CH3)NC(CH3)NC(CH2)CH3* + 11.5 H2(g)", "rev-vdW-DF2": 5.08, "r²SCAN+rVV10": 5.84, "optB88-vdW": 4.93, "RPBE": 8.49, "range": "3.56 eV, 59% of their mean size (0.91 eV without RPBE)", "signs": "agree"}, "in_rev-vdW-DF2": {"bonded": "C to 1 Co (×2); N to 1 Si; N to 1 Co", "bonds_to_the_slab_Å": {"C1–Co(s)": [2.07], "C4–Co(s)": [2.13], "N9–Si(s)": [1.78], "N15–Co(s)": [1.95]}, "own_bonds_Å": {"C1–C4": 1.41, "C4–C5": 1.51, "C4–N9": 1.46, "N9–C10": 1.36, "C10–C11": 1.51, "C10–N15": 1.32, "N15–C16": 1.49, "C16–C18": 1.53, "C16–C22": 1.53}, "bader_charge_e": -0.87, "bader_charges_e": {"C1": -0.13, "C4": 0.2, "C5": 0.04, "N9": -1.41, "C10": 1.0, "C11": 0.03, "N15": -1.09, "C16": 0.32, "C18": 0.02, "C22": 0.02}, "work_function_eV": {"clean": 4.79, "with_it": 4.0}, "d_band_centre_of_the_bonded_atoms_when_clean_eV": -1.05, "largest_move_of_a_slab_atom_Å": 0.17, "poses_and_their_eV_above_it_on_the_structures_mesh": [["C to 1 Co (×2); N to 1 Si; N to 1 Co", 0.0], ["C to 1 Co (×2); N to 1 Si; N to 1 Co", 0.05]], "structure_Å": "C1 0.00 0.00 2.05; H2 -0.63 0.78 2.49; H3 1.08 0.19 2.10; C4 -0.48 -1.33 2.01; C5 -1.78 -1.74 2.65; H6 -1.60 -2.06 3.69; H7 -2.23 -2.61 2.13; H8 -2.50 -0.92 2.65; N9 0.48 -2.41 1.80; C10 1.60 -2.60 2.56; C11 1.56 -2.10 3.98; H12 2.03 -2.81 4.67; H13 0.52 -1.95 4.29; H14 2.08 -1.14 4.07; N15 2.64 -3.19 1.99; C16 3.87 -3.54 2.75; H17 4.57 -3.84 1.96; C18 4.56 -2.37 3.46; H19 5.61 -2.65 3.64; H20 4.12 -2.12 4.43; H21 4.56 -1.48 2.82; C22 3.66 -4.78 3.63; H23 4.63 -5.12 4.02; H24 3.00 -4.59 4.48; H25 3.23 -5.60 3.03; Co(s) -0.52 -0.40 0.09; Si(s) 0.57 -2.62 0.03; Co(s) 2.70 -3.62 0.08"}, "run_times": ["a search for a fragment's poses with the learned potential PET-MAD (153 atoms): 1,408 s on 16 vCPUs (AMD EPYC).", "relaxations with a learned potential, and not DFT (153 atoms): 41 s on one shared H100.", "rev-vdW-DF2 relaxation of a slab, 4 runs (128 to 153 atoms): 64 to 918 s each on 16 vCPUs (AMD EPYC, Intel Xeon).", "rev-vdW-DF2 single point on a slab, with a search for lower electronic states, 3 runs (128 to 153 atoms): 55 to 5,711 s each on 16 vCPUs (AMD EPYC, Intel Xeon).", "r²SCAN+rVV10 single point on a slab, with a search for lower electronic states, 2 runs (128 to 153 atoms): 196 to 523 s each on 16 vCPUs (AMD EPYC, Intel Xeon).", "optB88-vdW single point on a slab, with a search for lower electronic states, 2 runs (128 to 153 atoms): 63 to 131 s each on 16 vCPUs (AMD EPYC, Intel Xeon).", "RPBE single point on a slab, with a search for lower electronic states, 2 runs (128 to 153 atoms): 38 to 44 s each on 16 vCPUs (AMD EPYC).", "rev-vdW-DF2 force constants of an adsorbate by finite differences in the DFT code, 5 runs (153 atoms): 839 to 2,971 s each on 16 vCPUs (AMD EPYC, Intel Xeon)."]}